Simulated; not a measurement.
{"material": "Al0.75Sc0.25N with Y on 8.33% of the cation sites, as a (0001) film at 0% biaxial strain", "series": ["Wurtzites with 4 Y on cation sites, in a cell of 48 formula units, as a film at 0% strain: the host changes", "Al0.75Sc0.25N with 4 X on cation sites, in a cell of 48 formula units, as a film at 0% strain: the element X changes", "Al0.75Sc0.25N with n Y on cation sites, in a cell of 48 formula units, as a film at 0% strain: the number n changes", "Al0.75Sc0.25N with 4 Y on cation sites, in a cell of 48 formula units, as a film: the strain changes"], "method": "Plane-wave PAW DFT in our DFT code, with static nuclei, in a neutral periodic cell of 48 formula units, Al32Sc12Y4N48. Structures were searched with the learned potential PET-MAD, which also proposed the steps, and relaxed on r²SCAN+rVV10's forces at the k-point (¼, ¼, ¼). Values in r²SCAN, PBEsol and LDA are each relaxed again in that functional, on its own lattice, and HSE06's are single points on the r²SCAN+rVV10 structures. Energies, gaps and charges are taken on four k-points that include Γ, after a search for lower electronic states, which also tries spin in the main method, and in the others if the gap is narrow. A gap is between the last filled and the first empty level there, a defect's included. The smooth cutoff is centred at 570 eV, or 510 eV in HSE06. The film is a bulk cell with no surfaces, whose plane is held at this strain from the same composition's stress-free wurtzite phase (positive is tensile). Its height is free. The cations are in one fixed quasi-random arrangement. Coordinations are Hoppe's effective ones, with their weighted bond lengths. The layered structure is the wurtzite's own cell, relaxed with each column's mean buckling held at zero, so it needn't be a minimum. Two cells' levels are lined up by the mean electrostatic potential at their N atoms. There is no vibrational, surface or interface energy.", "known_errors": ["The checks against measurements give mean differences, for r²SCAN+rVV10 unless another method is named. Our marks were set beforehand. A value's is in brackets, and changes between compositions or stresses have to be within 50% of their size, with 80% going the right way.", "The lattice constant a, against AlScN and GaScN films: 0.8% off on 13 values (mark 1%); the changes are 31% off; 9 of 9 go the right way. This met our marks.", "The ratio c/a, against AlScN, AlBN, GaScN and ZnMgO films: 0.9% off on 20 values (mark 1.5%); the changes are 33% off; 12 of 12 go the right way. This met our marks.", "The HSE06 gap, against AlScN, AlBN, AlYN and ZnMgO films: 12% off on 13 values (mark 10%); the changes are 39% off; 7 of 8 go the right way. This missed our marks.", "The dopant's share past which rock salt is lower than wurtzite, against where it first appears in films: 33% off on 4 values (mark 25%). This missed our marks. It's 49% against 35 to 40% in AlScN, 37% against 58% in ZnMgO, and 19% against 30% in AlCrN.", "Other dopants weren't checked, nor the effects of vacancies or strain.", "VASP's r²SCAN+rVV10 differs by 1% on 7 energies (of 339 meV per formula unit on average).", "In undoped crystals, on 33 energies (of 350 meV per formula unit on average), the differences from the RPA are 3% for r²SCAN+rVV10, 5% for r²SCAN, 9% for PBEsol, 6% for LDA and 4% for HSE06.", "A doped cell's stress-free phases are searched twice, the second time harder. So a lower form may remain.", "Another quasi-random arrangement of the dopants changed 36 energies between phases by 5% on average, and 27 meV per formula unit at most."], "energy_over_the_wurtzite_phase_meV_per_formula_unit": {"layered hexagonal (held flat)": {"r²SCAN+rVV10": 274.9, "r²SCAN": 283.4, "PBEsol": 230.2, "LDA": 228.7, "HSE06": 270.5, "methods_agree_on_the_sign": "yes"}}, "lowest_of_these": {"r²SCAN+rVV10": "wurtzite", "r²SCAN": "wurtzite", "PBEsol": "wurtzite", "LDA": "wurtzite", "HSE06": "wurtzite"}, "changes": {"from": "Al0.75Sc0.25N with Y on 8.33% of the cation sites, stress-free", "the layered hexagonal (held flat) phase's energy over the wurtzite phase's, in meV per formula unit": {"r²SCAN+rVV10": 151.6, "r²SCAN": 150.5, "PBEsol": 145.5, "LDA": 149.7, "HSE06": 151.1, "methods_agree_on_the_sign": "yes"}, "the wurtzite phase's gap, in eV": {"r²SCAN+rVV10": 0.0, "r²SCAN": 0.0, "PBEsol": 0.0, "LDA": 0.0, "HSE06": -0.01, "methods_agree_on_the_sign": "too close to tell"}, "the wurtzite phase's last filled and first empty levels, in eV": {"HSE06": [0.0, 0.0]}}, "phases": {"wurtzite": {"search": "PET-MAD relaxed 17 starts, of which 17 kept this phase, and r²SCAN+rVV10 refined 1.", "r²SCAN+rVV10": {"a_A": 3.284, "c_A": 5.032, "c_over_a": 1.532, "mean_u": 0.3953, "least_and_most_buckling_of_a_column_A": [0.28, 0.65], "volume_per_cation_site_A3": 23.5, "by_element": {"Al": {"coordination": 4.0, "bond_A": 1.91, "bader_charge_e": 2.49}, "Y": {"coordination": 4.1, "bond_A": 2.205, "bader_charge_e": 1.96}, "Sc": {"coordination": 4.0, "bond_A": 2.086, "bader_charge_e": 1.88}, "N": {"coordination": 3.7, "bond_A": 1.951, "bader_charge_e": -2.29}}, "mean_stress_in_the_plane_GPa": 0.0}, "r²SCAN": {"a_A": 3.287, "c_A": 5.047}, "PBEsol": {"a_A": 3.29, "c_A": 5.014}, "LDA": {"a_A": 3.266, "c_A": 4.962}, "gap_eV": {"r²SCAN+rVV10": 3.63, "r²SCAN": 3.66, "PBEsol": 3.17, "LDA": 3.13, "HSE06": 4.5}}, "layered hexagonal (held flat)": {"r²SCAN+rVV10": {"a_A": 3.284, "c_A": 4.567, "c_over_a": 1.391, "mean_u": 0.5, "least_and_most_buckling_of_a_column_A": [0.0, 0.0], "volume_per_cation_site_A3": 21.32, "by_element": {"Al": {"coordination": 3.5, "bond_A": 1.86, "bader_charge_e": 2.51}, "Y": {"coordination": 4.5, "bond_A": 2.161, "bader_charge_e": 1.92}, "Sc": {"coordination": 4.2, "bond_A": 2.046, "bader_charge_e": 1.85}, "N": {"coordination": 3.4, "bond_A": 1.908, "bader_charge_e": -2.3}}, "mean_stress_in_the_plane_GPa": -24.3}, "r²SCAN": {"a_A": 3.287, "c_A": 4.588}, "PBEsol": {"a_A": 3.29, "c_A": 4.536}, "LDA": {"a_A": 3.266, "c_A": 4.484}, "gap_eV": {"r²SCAN+rVV10": 1.83, "r²SCAN": 1.87, "PBEsol": 1.39, "LDA": 1.32, "HSE06": 2.56}, "last_filled_and_first_empty_levels'_shifts_from_the_wurtzite_phase_eV": {"HSE06": [1.31, -0.64]}}}, "r²SCAN+rVV10_structure_of_the_wurtzite_phase": {"cell_A": [[9.851, 0.0, 0.0], [0.0, 11.375, 0.0], [0.0, 0.0, 10.065]], "fractional_positions": {"Al": "0.0006 0.0029 0.0016; 0.1614 0.2475 0.0115; 0.9996 0.1594 0.2522; 0.1627 0.4041 0.2539; 0.9938 0.9980 0.5015; 0.1549 0.2454 0.4978; 0.9971 0.1514 0.7518; 0.0012 0.4912 0.0127; 0.1601 0.9242 0.2568; 0.9978 0.5034 0.5039; 0.1582 0.7549 0.5143; 0.9896 0.6714 0.7531; 0.1602 0.9198 0.7474; 0.3338 0.1732 0.2644; 0.5046 0.4087 0.2644; 0.5106 0.2456 0.5009; 0.3307 0.4944 0.0202; 0.5007 0.7599 0.9986; 0.5075 0.9255 0.2572; 0.5079 0.7572 0.5045; 0.5008 0.9167 0.7466; 0.8411 0.2404 0.0061; 0.6669 0.1616 0.2565; 0.6729 0.9973 0.5051; 0.8351 0.2352 0.5007; 0.6746 0.1552 0.7476; 0.8326 0.7614 0.9964; 0.8311 0.9267 0.2534; 0.6706 0.5066 0.5078; 0.8348 0.7543 0.5092; 0.6711 0.6857 0.7492; 0.8391 0.9173 0.7494", "Y": "0.1696 0.4131 0.7539; 0.0011 0.6750 0.2432; 0.8364 0.4044 0.7365; 0.6648 0.5090 0.9867", "Sc": "0.1633 0.7530 0.9775; 0.3248 0.0009 0.0103; 0.4984 0.2484 0.9980; 0.3323 0.9943 0.4805; 0.3304 0.1570 0.7349; 0.4997 0.4156 0.7309; 0.3365 0.6795 0.2388; 0.3308 0.5023 0.4737; 0.3426 0.6722 0.7419; 0.6711 0.9959 0.9910; 0.8308 0.4052 0.2545; 0.6638 0.6777 0.2509", "N": "0.9996 0.0011 0.1932; 0.1653 0.2414 0.2023; 0.9976 0.1588 0.4391; 0.1470 0.4077 0.4459; 0.9987 0.9946 0.6895; 0.1469 0.2311 0.6828; 0.0023 0.1644 0.9456; 0.1674 0.4151 0.9764; 0.0076 0.4859 0.1996; 0.1768 0.7767 0.1795; 0.9981 0.6692 0.4633; 0.1449 0.9098 0.4436; 0.0025 0.5204 0.6888; 0.1525 0.7563 0.7105; 0.9800 0.6548 0.9516; 0.1542 0.9288 0.9335; 0.3332 0.0070 0.2297; 0.5021 0.2472 0.2109; 0.3333 0.1821 0.4548; 0.5191 0.4102 0.4563; 0.3313 0.9806 0.6897; 0.5183 0.2360 0.6895; 0.3175 0.1714 0.9447; 0.4746 0.4166 0.9381; 0.3343 0.4857 0.2191; 0.5015 0.7740 0.1859; 0.3320 0.6909 0.4551; 0.5205 0.9135 0.4433; 0.3383 0.5075 0.6735; 0.5157 0.7620 0.6895; 0.3480 0.6567 0.9625; 0.4901 0.9141 0.9342; 0.6661 0.0048 0.2000; 0.8332 0.2295 0.1961; 0.6696 0.1598 0.4453; 0.8322 0.4116 0.4722; 0.6690 0.9936 0.6991; 0.8370 0.2154 0.6841; 0.6814 0.1709 0.9357; 0.8521 0.4005 0.9628; 0.6545 0.4981 0.2078; 0.8233 0.7747 0.1829; 0.6711 0.6696 0.4575; 0.8331 0.9167 0.4452; 0.6634 0.5242 0.7037; 0.8352 0.7580 0.6969; 0.6668 0.6993 0.9391; 0.8522 0.9168 0.9365"}}, "run_times": ["one phase's search with PET-MAD, and its r²SCAN+rVV10 relaxations in our DFT code, 2 runs (96 atoms): 111 to 178 s each on 8 vCPUs (AMD EPYC).", "one phase's r²SCAN+rVV10 relaxations in our DFT code as a clamped film, with starts and steps from PET-MAD (96 atoms): 156 s on 8 vCPUs (AMD EPYC).", "one route's r²SCAN+rVV10 relaxations and elastic bands in our DFT code, with starts and steps from PET-MAD (96 atoms): 792 s on 8 vCPUs (AMD EPYC).", "r²SCAN+rVV10 single points in our DFT code, with a search for lower electronic states and Bader charges (96 atoms): 844 s on 8 vCPUs (Intel Xeon).", "the phases, bands and saddle relaxed again in r²SCAN, in our DFT code, with steps from PET-MAD (96 atoms): 441 s on 8 vCPUs (AMD EPYC).", "r²SCAN single points in our DFT code, with a search for lower electronic states (96 atoms): 143 s on 8 vCPUs (AMD EPYC).", "the phases, bands and saddle relaxed again in PBEsol, in our DFT code, with steps from PET-MAD (96 atoms): 309 s on 8 vCPUs (AMD EPYC).", "PBEsol single points in our DFT code, with a search for lower electronic states (96 atoms): 40 s on 8 vCPUs (AMD EPYC).", "the phases, bands and saddle relaxed again in LDA, in our DFT code, with steps from PET-MAD (96 atoms): 620 s on 8 vCPUs (Intel Xeon).", "LDA single points in our DFT code, with a search for lower electronic states (96 atoms): 209 s on 8 vCPUs (Intel Xeon).", "HSE06 single points in our DFT code, with a search for lower electronic states (96 atoms): 26 s on one H100."]}